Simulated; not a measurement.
{"material": "amorphous SiO₂/largely crystalline HfO₂ with an oxide layer of 75% B and 25% Li", "family": "dipole layers between amorphous silica and largely crystalline hafnia", "design": {"dopant": "Li", "codopant": "B", "share": 75}, "added_cations_1e14_per_cm2": {"B": 5.44, "Li": 1.81}, "method": "Learned potentials made this structure. NEP89 quenched the two films, and PET-MAD relaxed them, and then, with every mass set to 25 u, melted the middle of the stack at 5000 K, held it at 3200 K for 4.5 ps, cooled it to 1400 K in 9 ps and then to 100 K, and relaxed it. r²SCAN at 500 eV (PAW, Γ point, dipole correction) then relaxed it for up to 12 steps, towards 0.12 eV/Å. Atoms tagged 0 stayed where the potentials put them, and those tagged 2 moved as one body. The undoped stacks' and crystalline oxides' values were calculated beforehand in the DFT code, with the same PAW files. A threshold shift is the vacuum step of a blank, which is the same stack with a layer of HfO₂, less this stack's.", "check_against_measurements": "This method missed its check: for six elements, differences between mean shifts were 0.32 V off, where 0.25 was allowed and predicting no change gives 0.44. That supports a large change's direction, and not its size. The other quantities are unchecked. No measured shift was compared for B. No measured shift was compared for Li.", "limits": "There is no silicon channel, gate metal or fixed charge, and the layer was put at the interface by hand. The potentials have no explicit long-range electrostatics. PET-MAD's energies favour large dipoles more than r²SCAN's do, so it probably exaggerates differences between layers. The slab's free faces can set its gap. The melt's height is fixed by an assumed volume for each oxide, which the added thickness mostly repeats.", "note": "This is one small glass. Its step scatters from glass to glass by 0.6 to 1.2 V, depending on the layer, so only the mean of many is a prediction. A state's shares are as the DFT code divides it among the atoms, and another division would give other shares.", "zero_of_the_shifts": "The blank only adds HfO₂ to HfO₂, which should shift nothing, yet its vacuum step lies 0.26 ± 0.05 V from that of the stack with no layer, for an unknown cause. So the zero of these shifts is unsure by about that much, and those from the blank were mostly more negative than the measured ones.", "threshold_shift_of_all_cells_V": {"mean": -0.619, "standard_error": 0.096, "cells": 128, "mean_from_the_stack_with_no_layer": -0.355}, "r2SCAN": {"vacuum_step_hafnia_less_silica_eV": -0.865, "slab_gap_eV": 3.794, "highest_filled_state_shares": {"O": 0.93, "Si": 0.05, "Hf": 0.0, "B": 0.01, "Li": 0.02}, "lowest_empty_state_shares": {"O": 0.39, "Si": 0.0, "Hf": 0.61, "B": 0.0, "Li": 0.0}, "threshold_shift_V": -0.552, "largest_force_left_eV_per_angstrom": 0.107, "dopants": {"B": {"effective_coordination_number": 3.14, "oxygen_bond_angstrom": 1.388, "share_of_its_oxygens_on_Si": 0.44, "share_of_its_oxygens_on_Hf": 0.56}, "Li": {"effective_coordination_number": 3.05, "oxygen_bond_angstrom": 1.978, "share_of_its_oxygens_on_Si": 1.0, "share_of_its_oxygens_on_Hf": 0.29}}, "Si_O_Si_bridges": 41, "oxygens_on_one_Si": 14, "O_O_bonds": 0}, "structure_from_the_learned_potentials": {"cell_angstrom": [10.5, 10.5, 28.0], "elements": "O O O O O O Si O O O O O Si Si O O Si O O Si O O Si Si O O O Si O Si Si O O O O O Si O O O Si O O Si Si Si O Si Si Si Si Si O O Si Si O O O O O Si O O Si O O O O O O O Hf O Hf Hf O Hf Hf Hf O Hf O O O O O O O Hf Hf O Hf Hf O O O O Hf O O O Hf O O O O Hf O O O O O Hf O O O Hf Hf Hf O Hf O O O Hf Hf O O O O O O O O O O Hf Hf O O O Hf O B O Li O B O Li B O O O B O O O O B B", "tags": "110111010000111101000011111101010110011010100010111110011111100110000001211121212222122121212111212211212112111221112111122221221122122221211122111111111111111111", "positions_angstrom": [[8.457, 4.386, 10.691], [3.426, 3.088, 11.52], [5.738, 10.232, 6.125], [10.411, 9.316, 10.882], [5.777, 3.16, 15.111], [4.422, 0.89, 10.45], [6.43, 6.566, 7.353], [2.278, 7.822, 14.8], [1.25, 0.537, 7.238], [0.655, 1.933, 5.118], [3.642, 8.702, 6.563], [6.142, 5.999, 8.875], [9.896, 9.756, 14.51], [5.168, 6.862, 9.839], [10.049, 1.343, 8.951], [6.478, 6.886, 12.718], [0.728, 7.141, 7.754], [2.235, 1.782, 9.271], [9.621, 7.134, 5.207], [8.644, 1.46, 8.092], [10.139, 5.967, 7.512], [3.02, 0.403, 5.445], [5.093, 6.021, 12.574], [9.593, 3.725, 11.704], [6.266, 9.575, 12.749], [8.808, 2.225, 11.526], [9.368, 4.351, 13.179], [1.357, 8.624, 10.505], [0.461, 9.756, 5.012], [6.759, 8.278, 11.923], [0.999, 1.764, 8.275], [4.744, 5.828, 11.0], [2.16, 6.698, 7.102], [1.028, 7.493, 9.355], [6.119, 2.85, 11.059], [4.944, 6.432, 6.639], [1.363, 0.512, 5.622], [7.692, 2.399, 9.013], [9.535, 10.085, 12.918], [7.773, 0.113, 7.866], [3.262, 0.504, 9.417], [8.379, 9.39, 5.696], [8.74, 10.451, 15.432], [7.14, 9.61, 6.753], [4.124, 10.233, 6.502], [3.674, 7.267, 7.274], [4.983, 1.361, 12.905], [10.28, 2.947, 6.102], [2.906, 8.134, 13.294], [5.053, 10.367, 13.522], [1.898, 2.763, 12.089], [7.637, 2.947, 10.528], [0.663, 3.691, 11.344], [0.056, 8.493, 7.159], [9.87, 8.713, 5.706], [4.715, 2.107, 11.49], [1.468, 1.266, 11.977], [1.971, 3.352, 13.623], [5.239, 4.605, 13.33], [8.084, 2.912, 15.04], [10.398, 1.11, 17.474], [9.252, 5.818, 6.155], [8.962, 2.128, 6.64], [5.917, 8.141, 10.524], [9.376, 3.884, 14.724], [9.746, 4.379, 5.511], [3.961, 7.389, 8.869], [6.796, 8.162, 7.416], [7.65, 5.815, 6.561], [4.055, 0.388, 7.996], [0.745, 3.134, 7.418], [2.398, 9.694, 9.851], [5.148, 6.64, 21.458], [9.879, 6.974, 17.335], [5.179, 0.036, 17.047], [8.493, 5.536, 17.654], [5.148, 2.756, 22.931], [6.835, 8.085, 18.804], [3.398, 4.052, 22.561], [1.739, 0.488, 16.679], [1.648, 2.757, 22.933], [6.899, 9.304, 22.558], [10.398, 0.274, 21.172], [6.898, 2.803, 20.976], [5.535, 0.072, 15.046], [5.151, 8.009, 22.929], [5.148, 10.449, 22.983], [2.943, 4.432, 17.797], [3.396, 2.802, 20.976], [0.384, 6.834, 15.625], [3.398, 9.303, 22.558], [8.544, 1.508, 19.255], [6.896, 4.053, 22.561], [10.326, 2.653, 18.86], [8.912, 9.269, 18.742], [1.695, 6.95, 19.377], [3.398, 0.275, 21.169], [7.133, 4.0, 16.924], [8.646, 6.639, 21.459], [10.402, 8.053, 20.972], [1.69, 1.995, 19.332], [8.643, 4.003, 18.933], [10.398, 9.3, 22.56], [5.033, 6.891, 19.295], [3.399, 5.525, 21.172], [9.311, 5.234, 15.631], [5.218, 4.085, 18.72], [1.648, 6.639, 21.456], [0.558, 4.176, 17.815], [0.102, 2.924, 15.038], [6.786, 1.425, 17.268], [8.649, 8.008, 22.93], [8.648, 10.45, 22.988], [6.864, 2.839, 18.806], [3.277, 9.528, 16.4], [4.982, 9.39, 18.759], [10.399, 2.8, 20.979], [8.473, 0.212, 17.448], [0.17, 8.2, 18.81], [3.57, 2.728, 18.868], [0.804, 10.323, 15.051], [5.149, 1.39, 21.458], [3.399, 8.052, 20.974], [1.648, 5.198, 22.984], [5.148, 5.199, 22.985], [4.767, 5.683, 17.504], [1.648, 1.389, 21.46], [8.65, 2.758, 22.933], [6.729, 6.537, 17.431], [5.245, 1.645, 19.408], [8.644, 5.198, 22.987], [6.897, 5.525, 21.171], [1.677, 9.603, 18.822], [6.902, 8.053, 20.973], [1.648, 8.007, 22.928], [6.901, 0.277, 21.17], [1.649, 10.448, 22.986], [3.274, 8.337, 18.918], [10.397, 4.053, 22.562], [3.542, 7.31, 17.074], [6.907, 9.353, 17.226], [8.468, 6.774, 19.352], [8.65, 1.39, 21.462], [10.396, 5.525, 21.173], [5.209, 4.359, 14.678], [8.343, 8.438, 11.615], [10.356, 0.868, 11.346], [1.917, 8.098, 11.974], [9.425, 9.223, 11.85], [4.811, 5.259, 15.584], [7.343, 0.99, 14.599], [2.68, 8.222, 16.232], [2.171, 2.121, 15.657], [1.626, 5.302, 16.022], [3.909, 6.9, 13.174], [1.448, 2.803, 14.75], [3.677, 9.546, 13.342], [3.6, 1.275, 17.497], [9.871, 8.134, 14.53], [1.335, 8.19, 16.839], [1.696, 4.637, 17.187], [6.969, 3.336, 15.747]]}, "structure_after_r2SCAN": {"cell_angstrom": [10.5, 10.5, 28.0], "elements": "O O O O O O Si O O O O O Si Si O O Si O O Si O O Si Si O O O Si O Si Si O O O O O Si O O O Si O O Si Si Si O Si Si Si Si Si O O Si Si O O O O O Si O O Si O O O O O O O Hf O Hf Hf O Hf Hf Hf O Hf O O O O O O O Hf Hf O Hf Hf O O O O Hf O O O Hf O O O O Hf O O O O O Hf O O O Hf Hf Hf O Hf O O O Hf Hf O O O O O O O O O O Hf Hf O O O Hf O B O Li O B O Li B O O O B O O O O B B", "tags": "110111010000111101000011111101010110011010100010111110011111100110000001211121212222122121212111212211212112111221112111122221221122122221211122111111111111111111", "positions_angstrom": [[8.418, 4.477, 10.476], [3.367, 3.17, 11.496], [5.738, 10.232, 6.125], [10.379, 9.368, 10.815], [5.468, 3.212, 15.096], [4.4, 0.967, 10.429], [6.43, 6.566, 7.353], [2.115, 7.937, 14.665], [1.25, 0.537, 7.238], [0.655, 1.933, 5.118], [3.642, 8.702, 6.563], [6.142, 5.999, 8.875], [9.718, 9.898, 14.372], [5.165, 6.875, 9.821], [10.045, 1.352, 8.949], [6.464, 6.925, 12.674], [0.728, 7.141, 7.754], [2.242, 1.815, 9.248], [9.621, 7.134, 5.207], [8.644, 1.46, 8.092], [10.139, 5.967, 7.512], [3.02, 0.403, 5.445], [5.05, 6.107, 12.551], [9.534, 3.873, 11.545], [6.18, 9.618, 12.665], [8.736, 2.372, 11.475], [9.257, 4.593, 12.969], [1.316, 8.665, 10.453], [0.461, 9.756, 5.012], [6.727, 8.321, 11.875], [0.999, 1.764, 8.275], [4.688, 5.884, 10.989], [2.16, 6.698, 7.102], [1.014, 7.504, 9.339], [6.057, 2.976, 10.969], [4.944, 6.432, 6.639], [1.363, 0.512, 5.622], [7.653, 2.394, 8.969], [9.427, 10.247, 12.768], [7.773, 0.113, 7.866], [3.254, 0.534, 9.404], [8.379, 9.39, 5.696], [8.525, 10.556, 15.27], [7.14, 9.61, 6.753], [4.124, 10.233, 6.502], [3.674, 7.267, 7.274], [4.983, 1.448, 12.834], [10.28, 2.947, 6.102], [2.829, 8.22, 13.209], [4.963, 10.429, 13.404], [1.82, 2.861, 12.028], [7.578, 3.04, 10.439], [0.611, 3.782, 11.226], [0.056, 8.493, 7.159], [9.87, 8.713, 5.706], [4.672, 2.213, 11.438], [1.416, 1.36, 11.928], [1.809, 3.473, 13.553], [5.133, 4.67, 13.271], [7.772, 3.129, 14.707], [10.123, 1.234, 17.305], [9.252, 5.818, 6.155], [8.962, 2.128, 6.64], [5.902, 8.167, 10.475], [9.124, 4.05, 14.485], [9.746, 4.379, 5.511], [3.961, 7.389, 8.869], [6.796, 8.162, 7.416], [7.65, 5.815, 6.561], [4.055, 0.388, 7.996], [0.745, 3.134, 7.418], [2.378, 9.728, 9.82], [4.896, 6.738, 21.272], [9.612, 7.109, 17.126], [4.95, 0.146, 16.924], [8.27, 5.632, 17.48], [4.895, 2.854, 22.746], [6.599, 8.167, 18.626], [3.145, 4.15, 22.376], [1.497, 0.617, 16.613], [1.396, 2.855, 22.748], [6.647, 9.401, 22.373], [10.146, 0.371, 20.987], [6.646, 2.9, 20.791], [5.375, 0.11, 14.941], [4.898, 8.106, 22.744], [4.895, 10.547, 22.798], [2.676, 4.563, 17.666], [3.144, 2.9, 20.791], [0.155, 6.949, 15.447], [3.146, 9.401, 22.373], [8.291, 1.604, 19.08], [6.643, 4.15, 22.376], [10.073, 2.768, 18.683], [8.676, 9.374, 18.587], [1.453, 7.074, 19.194], [3.146, 0.372, 20.984], [6.981, 4.074, 16.742], [8.394, 6.737, 21.274], [10.149, 8.151, 20.787], [1.442, 2.096, 19.116], [8.399, 4.11, 18.792], [10.146, 9.398, 22.375], [4.778, 6.992, 19.127], [3.147, 5.623, 20.987], [9.074, 5.361, 15.44], [4.99, 4.176, 18.521], [1.395, 6.736, 21.271], [0.288, 4.315, 17.66], [-0.196, 3.024, 14.786], [6.574, 1.534, 17.074], [8.396, 8.105, 22.745], [8.395, 10.547, 22.803], [6.632, 2.936, 18.628], [3.044, 9.638, 16.308], [4.749, 9.486, 18.619], [10.147, 2.898, 20.794], [8.233, 0.309, 17.294], [-0.081, 8.3, 18.625], [3.327, 2.845, 18.686], [0.607, 10.455, 14.96], [4.897, 1.487, 21.273], [3.147, 8.15, 20.789], [1.395, 5.296, 22.799], [4.895, 5.296, 22.8], [4.505, 5.797, 17.375], [1.396, 1.487, 21.275], [8.397, 2.856, 22.748], [6.494, 6.618, 17.276], [5.008, 1.742, 19.213], [8.392, 5.296, 22.802], [6.644, 5.623, 20.986], [1.405, 9.741, 18.651], [6.649, 8.151, 20.788], [1.395, 8.105, 22.742], [6.648, 0.375, 20.986], [1.397, 10.546, 22.801], [3.016, 8.474, 18.736], [10.145, 4.15, 22.378], [3.31, 7.416, 16.916], [6.67, 9.452, 17.081], [8.242, 6.87, 19.169], [8.398, 1.488, 21.277], [10.143, 5.623, 20.988], [4.973, 4.422, 14.61], [8.301, 8.498, 11.547], [10.275, 0.96, 11.397], [1.862, 8.101, 11.896], [9.365, 9.308, 11.753], [4.562, 5.356, 15.464], [7.142, 1.12, 14.486], [2.457, 8.331, 16.093], [1.837, 2.316, 15.641], [1.381, 5.408, 15.858], [3.913, 7.049, 13.152], [1.181, 2.942, 14.647], [3.564, 9.656, 13.191], [3.379, 1.4, 17.324], [9.693, 8.277, 14.333], [1.105, 8.282, 16.684], [1.438, 4.759, 17.035], [6.729, 3.443, 15.569]]}, "run_times": ["melt and quench of 2 cells with the learned potential PET-MAD, 64 runs (162 atoms): 2,270 to 5,914 s each on 4 vCPUs (AMD EPYC, Intel Xeon).", "r²SCAN relaxation, 128 runs (162 atoms): 100 to 643 s each on 16 vCPUs (AMD EPYC, Intel Xeon).", "HSE06 single point, 4 runs (162 atoms): 391 to 588 s each on 16 vCPUs (AMD EPYC)."]}